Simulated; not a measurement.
{"series": "Knocking Si, kicked with one shared ligand, off bare β-Si₃N₄(10-10), along the normal, after a modification (2 N replaced by 3 O)", "what_changes": "the coverage, and with it the site", "about": "These values are gathered from the members' own records, and the series may have further members that aren't given here. A pair of members is compared in the methods that have both. The methods disagree on it if two put it in opposite orders, each by more than any stated margin, and it's otherwise too close to tell if one is within that margin. Signs are counted likewise. A percentage is null where the mean size is within the margin. Agreement between methods doesn't show that they're right.", "quantities": [{"quantity": "the least kick that takes it off, in eV", "methods_and_checks": ["Molecular dynamics in r²SCAN in VASP, on few k-points, with each threshold found to within 3%. Where surfaces are compared, each has one site, chosen for its few bonds to the host, and beside a foreign atom if any is. It needn't be the easiest site. A group's atoms all get the same velocity, and the threshold for a recoil of just one of them could be quite different. A sample was searched again in other functionals. Three thresholds in r²SCAN were checked against electron-beam damage. A threshold's largest part is the energy to free an atom, which was checked by 24 elements' cohesive energies, without zero-point or spin–orbit terms. In r²SCAN those are a mean of 0.36 eV (6%) off, and the differences between elements 0.51 eV (25%), of which 94% have the right sign. The three thresholds meet the marks that were set beforehand, and those differences miss theirs, of 20%. Neither check has a surface of this sort, so it's unchecked."], "members": [{"member": "1 in the cell, or 0.8 per nm²: SiO from atom 85, with 4 bonds to N and Si", "r²SCAN": 14.2}, {"member": "4 in the cell, or 3.0 per nm²: SiO from atom 83, with 4 bonds to N, O and Si", "note": "It probably has to squeeze past another atom.", "r²SCAN": 20.3}, {"member": "8 in the cell, or 6.0 per nm²: SiO from atom 49, with 4 bonds to O and Si", "note": "It probably has to squeeze past another atom.", "r²SCAN": 28.3}]}, {"quantity": "the frozen removal energy, in eV", "methods_and_checks": ["In VASP, on few k-points. The energy to take the kicked atoms far away with every atom frozen, theirs and the slab's, as single points on the r²SCAN structure. The slab and the free atoms are each neutral, and each the lowest that a few starting spins led to. The other methods start from r²SCAN's electronic states, and only rVV10 has long-range dispersion. Nothing relaxes, so it's more than a desorption energy. It can't be measured."], "members": [{"member": "1 in the cell, or 0.8 per nm²: SiO from atom 85, with 4 bonds to N and Si", "r²SCAN": 12.02, "r²SCAN+rVV10": 12.23, "PBEsol": 11.67, "RPBE": 10.15, "HSE06": 12.61}, {"member": "4 in the cell, or 3.0 per nm²: SiO from atom 83, with 4 bonds to N, O and Si", "r²SCAN": 15.42, "r²SCAN+rVV10": 15.66, "PBEsol": 15.09, "RPBE": 13.27, "HSE06": 15.62}, {"member": "8 in the cell, or 6.0 per nm²: SiO from atom 49, with 4 bonds to O and Si", "r²SCAN": 17.29, "r²SCAN+rVV10": 17.55, "PBEsol": 16.71, "RPBE": 14.81, "HSE06": 17.57}], "agreement": {"margin": 0.1, "all methods": {"on_each_member's_sign": {"agree": 3, "disagree": 0}, "on_each_pair's_order": {"agree": 3, "disagree": 0}}, "r²SCAN+rVV10 against r²SCAN": {"on_each_member's_sign": {"agree": 3, "disagree": 0}, "on_each_pair's_order": {"agree": 3, "disagree": 0}, "mean_difference": 0.237, "mean_absolute_difference_as_percent_of_the_mean_size": 1.6, "mean_absolute_difference_in_changes_between_members_as_percent_of_their_mean_size": 0.9}, "PBEsol against r²SCAN": {"on_each_member's_sign": {"agree": 3, "disagree": 0}, "on_each_pair's_order": {"agree": 3, "disagree": 0}, "mean_difference": -0.42, "mean_absolute_difference_as_percent_of_the_mean_size": 2.8, "mean_absolute_difference_in_changes_between_members_as_percent_of_their_mean_size": 4.7}, "RPBE against r²SCAN": {"on_each_member's_sign": {"agree": 3, "disagree": 0}, "on_each_pair's_order": {"agree": 3, "disagree": 0}, "mean_difference": -2.17, "mean_absolute_difference_as_percent_of_the_mean_size": 14.5, "mean_absolute_difference_in_changes_between_members_as_percent_of_their_mean_size": 11.6}, "HSE06 against r²SCAN": {"on_each_member's_sign": {"agree": 3, "disagree": 0}, "on_each_pair's_order": {"agree": 3, "disagree": 0}, "mean_difference": 0.357, "mean_absolute_difference_as_percent_of_the_mean_size": 2.4, "mean_absolute_difference_in_changes_between_members_as_percent_of_their_mean_size": 7.4}}}]}